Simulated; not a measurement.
{"formula": "TiTaNi", "space_group": "Fmmm", "property": "orbital make-up of the electronic states", "method": {"name": "r²SCAN, with Löwdin's projections of the states", "program": "our DFT code", "known_error": "In our tests on 61 crystals, our DFT code and VASP agreed within 0.05 eV on a centre and 1 point on a share nine times in ten, but another choice of orbitals often changes a share by 10 to 60% of itself, and typically moves a centre by 0.1 eV, or by 0.3 for an early metal's d and 0.7 for a metal's p."}, "notes": ["Our DFT code projects the states on free atoms' orbitals, made orthogonal by Löwdin's method, and our own script averages over energy, so counts and shares are approximate.", "A shell's centre is the mean energy of the middle 80% of its filled states, over all its element's atoms, and its marks are the means around their 10% and 90% points. Its count includes its share of the bonds, so a formally empty shell has one too.", "Energies are from the Fermi level, and states are counted down to −12 eV, or −17 for Ti 3d and Ta 5d. A shell may have gaps between its marks, so its centre is a mean and needn't be a level. Weight in a distant band can pull a mark far out, and the centre too.", "Densities of states are of both spins, and are converged to about 5%, except beside narrow peaks and in dips. Those at the Fermi level are averaged over about 0.1 eV, so beside a steep edge they take in its tail.", "The rest of the states lies in shells that aren't named, such as most elements' outer s, or in no orbital, as between the atoms. Most metals' empty p shells aren't projected on, so their neighbours' counts and shares take in part of that weight.", "These states are calculated without spin–orbit coupling, which would split Ta 5d."], "caution": "The crystal's structure or ground state is in some doubt; see the notes after the results.", "structure": {"cell": {"a": 4.864, "b": 8.408, "c": 8.821}, "sites": [["Ti", "8i", 0, 0, 0.1571], ["Ta", "8h", 0, 0.3393, 0], ["Ni", "8f", 0.25, 0.25, 0.25]], "relaxed_in": "r²SCAN", "starting_structure": "a calculated one from the Alexandria database"}, "values": {"filled_shells": {"Ti 3d": {"electrons_per_atom": 2.9, "centre_eV": -1.6, "lower_mark_eV": -4.0, "upper_mark_eV": -0.2}, "Ta 5d": {"electrons_per_atom": 4.2, "centre_eV": -2.08, "lower_mark_eV": -4.2, "upper_mark_eV": -0.5}, "Ni 3d": {"electrons_per_atom": 8.7, "centre_eV": -2.77, "lower_mark_eV": -3.9, "upper_mark_eV": -1.4}}, "states_at_the_fermi_level_per_eV_per_atom": 1.0, "mean_states_per_eV_per_atom_in_ranges_from_the_fermi_level": {"−1.5 to 0 eV": 1.1, "−0.3 to 0 eV": 0.93, "0 to 0.3 eV": 0.98, "0 to 1.5 eV": 0.98}, "shares_at_the_fermi_level_percent": {"Ti 3d": 44, "Ta 5d": 30, "Ni 3d": 11, "the rest": 15}, "states_at_the_fermi_level_per_eV_per_atom_of_its_element": {"Ti 3d": 1.32, "Ta 5d": 0.91, "Ni 3d": 0.32}}, "ground_state": {"method": "r²SCAN", "program": "our DFT code", "energy_above_hull_meV_per_atom": 7, "magnetic_order": "ferromagnetic", "kind_of_order_is_decided_in_this_method": false}, "notes_on_the_results": {"notes": ["Within 1.5 eV of the Fermi level the density of states, per eV and atom and averaged over about 0.1 eV, is highest (1.38) at −0.70 eV. Within 1.5 eV of the Fermi level it is lowest (0.76) at the upper end of that range.", "The remaining notes are on the crystal's structure and ground state.", "DFT often gives a metal weak moments that the real one lacks, so this one's may not be real."]}, "run_times": {"this_property": ["Our DFT code, r²SCAN single point with density of states (6 atoms, 9×9×9 k-mesh, 17×17×17 k-mesh for the density of states, spin-polarised): 48 s on 16 vCPUs (AMD EPYC)."]}}